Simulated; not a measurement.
{"formula": "(H3O)Br·H2O", "space_group": "P2_1/c", "property": "Bader charges", "method": {"name": "r²SCAN+rVV10, with Bader's analysis of the density", "program": "our DFT code", "known_error": "In our tests on over 100 crystals, our DFT code's and VASP's mean charges of an element differed by 0.01 e in the median, and by about 0.3 e at most, in perchlorates, where our DFT code's match a calculation with all the electrons."}, "notes": ["Sites are numbered by element in the order of the structure's list, and are given only where an element's atoms differ by 0.05 e or more.", "A Bader charge is not an oxidation state: in a salt it's usually smaller, and in an alloy it also counts how the atoms share the space.", "Our own script averages the atoms' charges, and gives any maximum of the density on a bond between two like atoms of a non-metal or metalloid to those atoms.", "The remaining notes are on the crystal's structure and ground state.", "In a crystal of molecules, the gap in r²SCAN+rVV10 was typically 35 to 45% narrower than by G₀W₀ in our tests."], "values": {"mean_charges_e": {"O": -1.24, "H": 0.64, "Br": -0.7}, "charges_of_unlike_sites_e": {"H1": 0.69, "H2": 0.62, "H3": 0.63, "H4": 0.62, "H5": 0.62}, "mean_basin_volumes_Å3": {"O": 18.3, "H": 1.9, "Br": 38.6}}, "structure": {"cell": {"a": 4.067, "b": 12.213, "c": 6.961, "beta": 101.17}, "sites": [["O", "4e", 0.0895, 0.1198, 0.0368], ["O", "4e", 0.1516, 0.5551, 0.1944], ["H", "4e", 0.0342, 0.5928, 0.3413], ["H", "4e", 0.0823, 0.6419, 0.5795], ["H", "4e", 0.2337, 0.185, 0.0773], ["H", "4e", 0.2365, 0.6018, 0.1006], ["H", "4e", 0.2632, 0.0162, 0.6966], ["Br", "4e", 0.4493, 0.6721, 0.8421]], "relaxed_in": "r²SCAN+rVV10", "starting_structure": "a calculated one from the Materials Project"}, "ground_state": {"method": "r²SCAN+rVV10", "program": "our DFT code", "energy_above_hull_meV_per_atom": 3, "magnetic_order": "none"}, "run_times": {"this_property": ["Our DFT code, r²SCAN+rVV10 single point with Bader charges (32 atoms, 135 k-points): 16 s on 16 vCPUs (AMD EPYC)."]}}